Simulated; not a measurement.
{"formula": "W2MoSe2S4", "space_group": "P-6m2", "property": "lattice thermal conductivity", "of": {"temperature_K": 300}, "method": {"name": "harmonic phonons by finite displacements in r²SCAN+rVV10", "program": "Our DFT code for the forces and phonopy 4.13 for the interpolation, with our own scripts for the force constants and sums", "known_error": "In our tests of r²SCAN, 11 of 136 crystals with a measured structure had an imaginary mode, and in 7 crystals whose lowest mode was at 20i to 73i cm⁻¹, VASP's lay within 9 cm⁻¹ of it."}, "notes": ["The values leave out spin–orbit coupling.", "The remaining notes are on the crystal's structure and ground state.", "The gap in r²SCAN+rVV10 is typically 20 to 30% too narrow, by our tests."], "caution": "Some of these results are doubtful; see the notes after them.", "values": {"conductivity_W_per_m_K": null}, "structure": {"cell": {"a": 3.21, "c": 19.655}, "sites": [["W", "2g", 0, 0, 0.327], ["Mo", "1c", "1/3", "2/3", 0], ["Se", "2g", 0, 0, 0.086], ["S", "2h", "1/3", "2/3", 0.2481], ["S", "2h", "1/3", "2/3", 0.4058]], "relaxed_in": "r²SCAN+rVV10", "starting_structure": "a calculated one from the Alexandria database"}, "ground_state": {"method": "r²SCAN+rVV10", "program": "our DFT code", "energy_above_hull_meV_per_atom": 20, "magnetic_order": "none"}, "notes_on_the_results": {"notes": ["No conductivity was calculated, since the Boltzmann equation needs every phonon to be real.", "There are imaginary modes at 1 of the 8 wavevectors that were calculated. The lowest calculated mode is 10i cm⁻¹ at A. It has 57% of its kinetic energy on W, 20% on S and 14% on Se, and moves the atoms mostly perpendicular to c. So the crystal would probably distort at 0 K, unless zero-point motion prevents it. Heat can make such a structure stable, which harmonic phonons can't show."]}, "run_times": {"this_property": ["Our DFT code, r²SCAN+rVV10 single point (9 atoms, 216 k-points): 21 s on 4 vCPUs (AMD EPYC).", "Our DFT code, r²SCAN+rVV10 single point, 56 runs: from 12 s (9 atoms, 216 k-points) to 2.1 min (54 atoms, 36 k-points) on 16 vCPUs, summing to 36 min.", "Our DFT code, r²SCAN DFPT permittivity and Born charges with their ground state (9 atoms, 200 k-points, further k-points of its own for the field's response): 25 s on 16 vCPUs (AMD EPYC).", "phonopy, phonon spectrum and thermal properties from given force constants (9 atoms): 2 s on 4 vCPUs (AMD EPYC).", "phonopy, phonon density of states from given force constants (9 atoms): 2 s on 4 vCPUs (AMD EPYC).", "Together these used 9.8 vCPU-hours."]}}